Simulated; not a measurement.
{"formula": "Sr2Pt4AgZn3", "space_group": "P-4m2", "property": "Bader charges", "method": {"name": "r²SCAN, with Bader's analysis of the density", "program": "our DFT code", "known_error": "In our tests on over 100 crystals, our DFT code's and VASP's mean charges of an element differed by 0.01 e in the median, and by about 0.3 e at most, in perchlorates, where our DFT code's match a calculation with all the electrons."}, "notes": ["Sites are numbered by element in the order of the structure's list, and are given only where an element's atoms differ by 0.05 e or more.", "A Bader charge is not an oxidation state: in a salt it's usually smaller, and in an alloy it also counts how the atoms share the space.", "Our own script averages the atoms' charges, and gives any maximum of the density on a bond between two like atoms of a non-metal or metalloid to those atoms.", "Electrons between the atoms, as in an electride, count as an atom's unless the density has a maximum there.", "The values leave out spin–orbit coupling."], "values": {"mean_charges_e": {"Sr": 1.44, "Pt": -0.98, "Ag": -0.07, "Zn": 0.37}, "charges_of_unlike_sites_e": {"Pt1": -0.8, "Pt2": -0.79, "Pt3": -1.17}, "mean_basin_volumes_Å3": {"Sr": 17.8, "Pt": 25.1, "Ag": 19.4, "Zn": 14.1}}, "structure": {"cell": {"a": 4.232, "c": 11.04}, "sites": [["Sr", "2g", 0, 0.5, 0.2443], ["Pt", "1a", 0, 0, 0], ["Pt", "1b", 0.5, 0.5, 0], ["Pt", "2g", 0, 0.5, 0.6495], ["Ag", "1c", 0.5, 0.5, 0.5], ["Zn", "1d", 0, 0, 0.5], ["Zn", "2g", 0, 0.5, 0.8742]], "relaxed_in": "r²SCAN", "starting_structure": "a calculated one from the Alexandria database"}, "ground_state": {"method": "r²SCAN", "program": "our DFT code", "energy_above_hull_meV_per_atom": 74, "magnetic_order": "none"}, "run_times": {"this_property": ["Our DFT code, r²SCAN single point with Bader charges (10 atoms, 432 k-points): 62 s on 4 vCPUs (Intel Xeon)."]}}